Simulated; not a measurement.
{"formula": "Ce4PaO10", "space_group": "I4/mmm", "property": "electric field gradients and quadrupole couplings", "method": {"name": "r²SCAN", "program": "dft", "known_error": "In our tests on 74 crystals, none a known magnet or with a U, 83 quadrupole couplings lay typically 10% from the measured ones, but small ones can be far off, and in four salts with nearly degenerate d orbitals Fe's Mössbauer splittings were mostly 1.6 to 3 times too large."}, "notes": ["The gradients are for atoms at rest. Vzz is the tensor's principal value of largest size. A coupling is the size of eQVzz/h, for the isotope's tabulated quadrupole moment Q (Stone, IAEA, INDC(NDS)-0833, 2021). A site's number counts its element's sites in the structure's order.", "Spin–orbit coupling is left out, which can move the gradients at and beside Ce and Pa. In our tests it moved some heavy elements' by next to nothing, and Bi's in Bi₂Se₃ by over half.", "The remaining notes are on the crystal's structure and ground state.", "Few compounds of Pa have been made, so a missing competing phase is likelier than usual.", "r²SCAN leaves the 4f electron of trivalent Ce at the Fermi level, which can make an insulator a metal. A partly filled 4f shell has several states in r²SCAN, and a calculation can end in one that is up to 0.1 eV per atom above the lowest.", "Without a U, r²SCAN can turn an insulating oxide or halide with moments into a metal.", "r²SCAN can give a metal moments that are too large, or that the real one lacks, and can choose the wrong order."], "caution": "Some of these results are doubtful; see the notes after them.", "values": {"sites": {"Ce1": {"Vzz_1e21_V_per_m2": null}, "Ce2": {"Vzz_1e21_V_per_m2": null}, "Pa": {"Vzz_1e21_V_per_m2": null}, "O1": {"Vzz_1e21_V_per_m2": 0.02}, "O2": {"Vzz_1e21_V_per_m2": 1.16, "asymmetry": 0.94, "Vzz_axis": "at right angles to c", "isotope": "17O", "quadrupole_coupling_size_MHz": 0.717, "highest_NQR_line_MHz": 0.191}, "O3": {"Vzz_1e21_V_per_m2": -0.34, "asymmetry": 0.27, "Vzz_axis": "at right angles to c", "isotope": "17O", "quadrupole_coupling_size_MHz": 0.208, "highest_NQR_line_MHz": 0.062}}}, "structure": {"cell": {"a": 3.848, "c": 27.384}, "sites": [["Ce", "4e", 0, 0, 0.2007], ["Ce", "4e", 0, 0, 0.3972], ["Pa", "2a", 0, 0, 0], ["O", "4d", 0, 0.5, 0.25], ["O", "8g", 0, 0.5, 0.0467], ["O", "8g", 0, 0.5, 0.1497]], "relaxed_in": "r²SCAN", "starting_structure": "a guess, made by putting other elements into another crystal's structure, and relaxing or resizing it with learned potentials"}, "ground_state": {"method": "r²SCAN", "program": "dft", "energy_above_hull_meV_per_atom": 15, "magnetic_order": "ferromagnetic", "kind_of_order_is_decided_in_this_method": false}, "notes_on_the_results": {"notes": ["In 10²¹ V/m², Vzz comes out as −0.15 (asymmetry 0.91) at Ce1, −1.67 (asymmetry 0.09) at Ce2 and +16.6 (asymmetry 0.08) at Pa. That isn't given as a value, since the f shell may be partly filled, and this calculation can't be relied on for which of its orbitals are filled.", "By Löwdin's projections, O1's p orbital along the axis of Vzz holds 1.60 electrons, and the two across it 1.61 each on average; O2's p orbital along the axis of Vzz holds 1.58 electrons, and the two across it 1.61 each on average; O3's p orbital along the axis of Vzz holds 1.61 electrons, and the two across it 1.61 each on average. These counts move charge from anions to cations, so they compare only between sites with like neighbours, and to about 0.03 electron. In our tests an imbalance of under 0.2 electron followed the gradient poorly.", "At O1 the asymmetry comes out as 0.15, with Vzz at right angles to c, and 17O's coupling and highest NQR line as 0.01 and 0.003 MHz. Only Vzz is given as a value, and it shows only that the gradient is near zero, since in a metal so small a one may be mostly the k-mesh's noise.", "The gradients are those of the magnetic state, whose order, uneven filling of the orbitals or slight distortion can give a site a gradient or an asymmetry that the structure's symmetry forbids. Where it makes a site's atoms differ, the largest is given. Vzz runs from −0.34 to −0.31 at O3. An NQR line leaves out the hyperfine field of that order, which would split it.", "Where the asymmetry is near 1, Vzz's sign and axis say little.", "The remaining notes are on the crystal's structure and ground state.", "The crystal lies 15 meV per atom above another structure of this formula, one built by analogy in space group C2/m.", "The magnetic order is undecided, since the lowest states are too close to rank with confidence.", "The ground state's Fermi level lies about 0.2 eV above a gap of about 2.3 eV, with 1 electron between them for every 15 atoms.", "Spin–orbit coupling takes the ground state's density of states at the Fermi level from 0.60 to 0.80 per eV per atom. So large a change may come from a sharp peak, and is then unreliable."]}, "run_times": {"this_property": ["r²SCAN single point with electric field gradients, 2 runs (15 atoms, spin-polarised): 2.8 min (1,040 k-points) and 3.0 min (484 k-points) on 16 vCPUs (Intel Xeon).", "r²SCAN single point (15 atoms, 484 k-points, spin-polarised): 1.7 min on 16 vCPUs (Intel Xeon).", "Together these used 2.0 vCPU-hours."]}}